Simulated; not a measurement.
{"formula": "KTl2Co2F7", "space_group": "C2", "property": "magnetic ground state among collinear orders", "method": {"name": "r²SCAN+U (U = 2.3 eV on Co)", "program": "dft", "known_error": "On oxides and halides with a U in our tests, it told rightly whether a magnet has a net moment or is an antiferromagnet in 158 of 184, missed measured ordered moments by 0.3 μB on average, and gave an order to 10 of 11 that really have none. Its competing phases and elements may have used any of our builds. Put on one zero, their energies agreed within 0.13 meV per atom in nine of ten, but about one magnetic run in fifty ended in another state."}, "notes": ["The moments are spins alone, and a site's is that within a sphere whose radius is about 0.4 of its atom's shortest bond.", "A label such as F4 counts that element's sites, in the structure's order.", "The values with spin–orbit coupling rest on a further run, with no atom moved and the spins started along c. All the others leave it out.", "The crystal's structure is within 0.1 Å of space group C2/m.", "In our tests on five chlorides and bromides, the gap in r²SCAN with a U was up to 1.5 eV too narrow. We have tested no fluoride, whose gap may be several eV too narrow.", "With spin–orbit coupling a gap in r²SCAN+U is usually too narrow, so it needn't be nearer the real one than the gap without.", "With a U, an order of the d orbitals can distort a crystal far more than it really does."], "caution": "Some of these results are doubtful; see the notes after them.", "structure": {"cell": {"a": 22.125, "b": 4.093, "c": 4.092, "beta": 97.4}, "sites": [["K", "2a", 0, 0, 0], ["Tl", "4c", 0.1865, 0.0084, 0.1602], ["Co", "4c", 0.0926, 0.5047, 0.5642], ["F", "2b", 0, 0.5072, 0.5], ["F", "4c", 0.091, 0.0037, 0.5572], ["F", "4c", 0.0908, 0.5021, 0.0609], ["F", "4c", 0.1845, 0.4977, 0.6082]], "relaxed_in": "r²SCAN+U (U = 2.3 eV on Co)", "starting_structure": "a calculated one from the Alexandria database"}, "values": {"magnetic_order": "antiferromagnetic", "kind_of_order_is_decided_in_this_method": true, "net_moment_μB_per_formula_unit": 0.0, "site_moments_μB": {"Co": [2.62, -2.62], "F4": [0.03, -0.03]}, "with_spin_orbit": {"sizes_of_spin_moments_μB": {"Co": 2.62}}, "without_it_on_the_same_k_points": {"sizes_of_spin_moments_μB": {"Co": 2.62}}, "list_of_orders": [{"order": "the ground state's order (spins opposed in all of the Co–Co pairs at 4.07 Å, all at 4.10 Å and half at 7.33 Å)", "energy_meV_per_magnetic_atom": -39}, {"order": "spins opposed in none of the Co–Co pairs at 4.07 Å, all at 4.10 Å and half at 7.33 Å", "energy_meV_per_magnetic_atom": -32}, {"order": "spins opposed in all of the Co–Co pairs at 4.07 Å, half at 4.10 Å and all at 7.33 Å", "energy_meV_per_magnetic_atom": -24}, {"order": "spins opposed in all of the Co–Co pairs at 4.07 Å, half at 4.10 Å and half at 7.33 Å", "energy_meV_per_magnetic_atom": -24}, {"order": "parallel spins", "energy_meV_per_magnetic_atom": 0}]}, "ground_state": {"method": "r²SCAN+U", "program": "dft", "energy_above_hull_meV_per_atom": 0}, "notes_on_the_results": {"notes": ["By their coarse meshes of k-points, the list's energies can be several meV off.", "The crystal's relaxation began in space group I4/mmm with 12 atoms in the primitive cell, and didn't keep that symmetry.", "Spins are opposed in all of the Co–Co pairs at 4.07 Å and in all at 4.09 Å. The pairs that F bridges at over 140° are Co–F–Co at 4.07 Å (179°) and 4.09 Å (178°), all opposed.", "This is the lowest state found from 13 collinear starts. The list's distances and energies, per Co, are from rougher runs with fewer k-points, on the structure relaxed from parallel spins. With the two compared states relaxed and with the full k-points, this state lies 39 meV per Co below parallel spins. The list leaves out further states, from −24 up.", "The electrons with a U may settle in several states, and this is the lowest that a search found in this cell. The orbitals with a U have less symmetry than the starting structure, and the atoms were free to follow. A run that starts from free atoms' orbitals, with high parallel spins, ends instead in another insulating state. That lies 35 meV per atom above the lowest state that a search of the orbitals finds, with both on a starting guess that a learned potential had relaxed and DFT hadn't."]}}